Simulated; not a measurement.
{"formula": "Ag2FeGaO4", "space_group": "P-3m1", "property": "effective masses", "method": {"name": "r²SCAN+U without spin–orbit coupling or phonons, as the bare bands' conductivity masses, averaged over each edge's carriers at 300 K", "program": "The DFT code and BoltzTraP2 26.3.1"}, "notes": ["A carrier's mass is the harmonic mean over directions.", "The distance to the next band is the least at one k-point, among the states within 0.1 eV of the edge.", "The masses are averaged over magnetic domains.", "The moments are held in their order, which a real crystal may have lost at 300 K. Another order, even of nearly the same energy, can halve or double a heavy mass.", "The magnetic cell is 4 times as large as the crystal's primitive cell. That folds the bands, so the next band can be the same one, brought from another wavevector.", "These masses can depend strongly on the U, and with the same U two codes differed by a quarter in one of our tests. Real carriers in such a crystal may hop as small polarons, which are left out.", "The remaining notes are on the crystal's structure and ground state.", "In our tests on oxides, the gap in r²SCAN with a U missed measured ones by 0.5 eV on average, and was about as often too wide as too narrow.", "r²SCAN+U can choose the wrong magnetic order, or give one to a crystal that really has none."], "caution": "Some of these results are doubtful; see the notes after them.", "structure": {"cell": {"a": 3.012, "c": 12.442}, "sites": [["Ag", "2d", "1/3", "2/3", 0.2512], ["Fe", "1a", 0, 0, 0], ["Ga", "1b", 0, 0, 0.5], ["O", "2d", "1/3", "2/3", 0.0834], ["O", "2d", "1/3", "2/3", 0.4201]], "relaxed_in": "r²SCAN+U (U = 2.5 eV on Fe)", "starting_structure": "a calculated one from the Open Quantum Materials Database"}, "values": {"electron_mass_mₑ": 0.46, "electron_masses_by_direction_mₑ": {"in the ab plane": 0.66, "along c": 0.28}, "electron_density_of_states_mass_mₑ": 0.48, "effective_density_of_conduction_states_at_300_K_per_cm3": 8.4e+18, "distance_to_the_next_conduction_band_of_its_spin_eV": 0.37, "hole_mass_mₑ": 3.8, "hole_masses_by_direction_mₑ": {"in the ab plane": 3.5, "along c": 4.9}, "hole_density_of_states_mass_mₑ": 8.2, "effective_density_of_valence_states_at_300_K_per_cm3": 5.9e+20, "distance_to_the_next_valence_band_of_its_spin_eV": 0.0}, "ground_state": {"method": "r²SCAN+U", "program": "dft", "energy_above_hull_meV_per_atom": 2, "magnetic_order": "antiferromagnetic"}, "notes_on_the_results": {"notes": ["The gap of these bands, 1.32 eV, is well under HSE06's, 2.22, but HSE06 can overstate the gaps of such compounds, so either may be the nearer."], "on_the_method": {"known_error": "We have no test on magnets or on bands as narrow as its holes', whose masses depend strongly on the functional and the U, and whose real carriers often hop as small polarons."}}, "run_times": {"this_property": ["r²SCAN+U single point with band energies, 10 runs (32 atoms, 144 k-points, spin-polarised): from 32 s (bands at 1 k-point) to 3.1 min (bands at 262 k-points) on 16 vCPUs (AMD EPYC), summing to 16 min.", "BoltzTraP2, band interpolation and Boltzmann transport (32 atoms, 20 bands, 805 irreducible k-points): 31 s on 4 vCPUs (AMD EPYC).", "Together these used 4.3 vCPU-hours."]}}